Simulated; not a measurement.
{"formula": "C12H16Br2N4NiO4", "space_group": "P2_1/c", "property": "orbital make-up of the electronic states", "method": {"name": "r²SCAN+rVV10, with Löwdin's projections of the states", "program": "our DFT code", "known_error": "In our tests on 61 crystals, our DFT code and VASP agreed within 0.05 eV on a centre and 1 point on a share nine times in ten, but another choice of orbitals often changes a share by 10 to 60% of itself, and typically moves a centre by 0.1 eV, or by 0.3 for an early metal's d and 0.7 for a metal's p."}, "notes": ["Our DFT code projects the states on free atoms' orbitals, made orthogonal by Löwdin's method, and our own script averages over energy, so counts and shares are approximate.", "A shell's centre is the mean energy of the middle 80% of its filled states, over all its element's atoms, and its marks are the means around their 10% and 90% points. Its count includes its share of the bonds, so a formally empty shell has one too.", "Energies are from the valence-band top, and states are counted down to −12 eV. A shell may have gaps between its marks, so its centre is a mean and needn't be a level. Weight in a distant band can pull a mark far out, and the centre too.", "The shares of the highest filled and the lowest empty state are means over any states that are degenerate with them. Those within 0.3 eV can differ, since a flatter band nearby can outweigh that state.", "The rest of the states lies in shells that aren't named, such as most elements' outer s, or in no orbital, as between the atoms. Most metals' empty p shells aren't projected on, so their neighbours' counts and shares take in part of that weight.", "These states are calculated without spin–orbit coupling, which would split Br 4p.", "The remaining notes are on the crystal's structure and ground state.", "Without a U, the gap in r²SCAN+rVV10 of a compound with moments on an open d shell can be several times too narrow.", "r²SCAN+rVV10 can choose the wrong magnetic order, or give one to a crystal that really has none."], "caution": "Some of these results are doubtful; see the notes after them.", "values": {"filled_shells": {"N 2p": {"electrons_per_atom": 3.8, "centre_eV": -5.71, "lower_mark_eV": -10.2, "upper_mark_eV": -1.8}, "H 1s": {"electrons_per_atom": 0.5, "centre_eV": -7.01, "lower_mark_eV": -10.2, "upper_mark_eV": -3.8}, "Ni 3d": {"electrons_per_atom": 8.2, "centre_eV": -1.49, "lower_mark_eV": -4.6, "upper_mark_eV": -0.4}, "C 2p": {"electrons_per_atom": 2.5, "centre_eV": -5.56, "lower_mark_eV": -9.8, "upper_mark_eV": -2.1}, "O 2p": {"electrons_per_atom": 4.8, "centre_eV": -4.76, "lower_mark_eV": -8.6, "upper_mark_eV": -1.8}, "Br 4p": {"electrons_per_atom": 5.7, "centre_eV": -1.22, "lower_mark_eV": -1.8, "upper_mark_eV": -1.0}}, "shares_within_0.3_eV_of_the_valence_band_top_percent": {"Ni 3d": 44, "N 2p": 22, "O 2p": 17, "C 2p": 5, "H 1s": 2, "Br 4p": 1, "the rest": 9}, "shares_within_0.3_eV_of_the_conduction_band_bottom_percent": {"C 2p": 63, "N 2p": 23, "O 2p": 8, "H 1s": 1, "Ni 3d": 1, "the rest": 4}, "shares_of_the_highest_filled_state_percent": {"Ni 3d": 44, "N 2p": 22, "O 2p": 17, "C 2p": 5, "H 1s": 2, "Br 4p": 1, "the rest": 9}, "shares_of_the_lowest_empty_state_percent": {"C 2p": 63, "N 2p": 23, "O 2p": 8, "H 1s": 1, "the rest": 5}, "other_spins_edge_below_the_valence_band_top_eV": 0.42, "other_spins_edge_above_the_conduction_band_bottom_eV": 0.01, "top_and_bottom_have_opposite_spins": false}, "structure": {"cell": {"a": 6.303, "b": 10.148, "c": 13.466, "beta": 111.08}, "sites": [["N", "4e", 0.2117, 0.1448, 0.0772], ["N", "4e", 0.2634, 0.6351, 0.9991], ["H", "4e", 0.0011, -0.0052, 0.8001], ["H", "4e", 0.1066, 0.1305, 0.853], ["H", "4e", 0.1374, 0.0401, 0.6364], ["H", "4e", 0.2058, 0.5526, 0.9546], ["H", "4e", 0.2542, 0.7255, 0.2723], ["H", "4e", 0.4317, 0.6396, 0.0458], ["H", "4e", 0.4468, 0.5613, 0.7649], ["H", "4e", 0.488, 0.5409, 0.3793], ["Ni", "2a", 0, 0, 0], ["C", "4e", 0.1073, 0.2404, 0.5789], ["C", "4e", 0.1395, 0.7428, 0.9894], ["C", "4e", 0.2241, 0.1322, 0.6355], ["C", "4e", 0.4356, 0.1344, 0.1281], ["C", "4e", 0.4357, 0.7382, 0.3137], ["C", "4e", 0.4564, 0.144, 0.6907], ["O", "4e", 0.0938, 0.0369, 0.8673], ["O", "4e", 0.2223, 0.6532, 0.5378], ["Br", "4e", 0.1717, 0.1396, 0.3444]], "relaxed_in": "r²SCAN+rVV10", "starting_structure": "a measured one from the Crystallography Open Database"}, "ground_state": {"method": "r²SCAN+rVV10", "program": "our DFT code", "energy_above_hull_meV_per_atom": 144, "magnetic_order": "ferromagnetic", "kind_of_order_is_decided_in_this_method": false}, "notes_on_the_results": {"notes": ["What a shell has below the lowest energy that is counted, as in the 2s bands of N, O and F, is left out, so its count can be short. That limit may run through a band here, so the marks and centres of N 2p and H 1s may depend on it.", "The remaining notes are on the crystal's structure and ground state.", "Its volume ends 6% smaller than in the measured structure from which it began. The calculation leaves out thermal and zero-point expansion.", "The magnetic order is undecided, since the lowest states are too close to rank with confidence."]}, "run_times": {"this_property": ["Our DFT code, r²SCAN+rVV10 single point with density of states (78 atoms, 36 k-points, 270-point k-mesh for the density of states, spin-polarised): 20 min on 16 vCPUs (Intel Xeon)."]}}